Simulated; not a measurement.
{"property": "adsorption energy", "adsorbate": "SiCl4", "adsorbate_name": "silicon tetrachloride", "adsorbate_formula": "Cl4Si", "surface": "bare bixbyite In₂O₃(111)", "series": ["Adsorption of the chlorosilanes on bare bixbyite In₂O₃(111), changing the number of Cl", "Adsorption of the methylchlorosilanes on bare bixbyite In₂O₃(111), changing the number of Cl", "Adsorption of the compounds SiX4 on bare bixbyite In₂O₃(111), changing the ligands", "Adsorption of the compounds MCl4 on bare bixbyite In₂O₃(111), changing the central atom M", "Adsorption of SiCl4 on bare oxides, changing the oxide", "Adsorption of SiCl4 on bixbyite In₂O₃(111), changing how the surface is ended"], "definition": "The energy of the slab with one adsorbate, less those of the relaxed clean slab and the free adsorbate, so that a negative one means binding. It has no zero-point, thermal or spin–orbit term.", "method": "Plane-wave PAW DFT, with a dipole correction and Gaussian smearing of 0.01 eV, extrapolated to none. r²SCAN+rVV10 relaxed the slabs at a cutoff of 570 eV with the Γ point. rev-vdW-DF2, RPBE-D3, HSE06-D3 and ωB97M-V are self-consistent single points on those structures, at 510 eV (570 for ωB97M-V). D3 is the dftd3 library's, with zero damping for RPBE and Becke–Johnson damping for HSE06. The free adsorbate is in a box, at Γ. The DFT code's cutoffs are the middle of a smooth edge, and its single points have its search for lower electronic states. The slab's runs have no spin, and that with the adsorbate was tested for a magnetic state.", "slab": "The slab was cut from the bulk crystal, with 3 trilayers, of which the lowest is held. Its back is bare and relaxed. Its cell has 72 O and 48 In, and one adsorbate on one side, which is 0.56 per nm².", "search": "The learned potential PET-MAD with D3 and another learned potential proposed poses from 208 starts and 48 further moves. DFT took a few steps in 12 trials, and went on to relax 6. The search was for the whole molecule, and didn't look for its reactions, whose products may lie much lower. Starts were put in contact, so a barrier may lie between the gas and a structure here.", "known_errors": "Against 25 measured energies of small molecules on bare MgO, TiO₂ and ZnO, r²SCAN+rVV10 passed our check. It missed them by 0.12 eV on average (20% of their mean), always binding too strongly, and changes between like cases by 0.08 eV (23%). The other methods' errors in the energies were 9% in rev-vdW-DF2, 17% in RPBE-D3, 24% in HSE06-D3 and 19% in ωB97M-V. None of those adsorbates had Cl or Si, so this case counts as unchecked. In 76 adsorptions of molecules on silicon and, less often, its oxide and nitride, mostly weak ones, the mean differences from our values corrected to CCSD(T) were 8% (0.05 eV) for r²SCAN+rVV10, 10% for rev-vdW-DF2, 12% for ωB97M-V, 15% for RPBE-D3 and 17% for HSE06-D3. In 70 random cases, two searches that were at least as thorough as this one differed by over 0.05 eV in five (by up to 1.2 eV, or about 50%), and in a sixth only one of them found a minimum with the molecule whole. So a lower structure is missed in a few per cent or more. In 25 cases, 1.3 to 2 times the area moved the energy by 0.02 eV on average (1%), and 0.19 at most. In 27 cases on nine crystalline faces, a slab half as thick again moved it by 0.01 eV on average (1%) and 0.08 at most, but on rutile TiO₂(110) the thickness moved it by up to 0.3 eV (12%).", "adsorption_energy_eV": {"r²SCAN+rVV10": -0.73, "rev-vdW-DF2": -0.53, "RPBE-D3": -0.54, "HSE06-D3": -0.84, "ωB97M-V": -0.77}, "agreement": "The 5 functionals agree on the sign. They span 0.31 eV, or 42% of r²SCAN+rVV10's value.", "lower_product_from_another_start": {"about": "So in r²SCAN+rVV10 the whole adsorbate is at best metastable. The barrier to this wasn't calculated and may be high, and other products may lie lower.", "binding": "It is split into Cl3Si (bonded to the surface's O) and Cl (bonded to the surface's In). Within the adsorbate 1 Si–Cl bond opened.", "energy_from_the_same_zero_eV": {"r²SCAN+rVV10": -3.28, "rev-vdW-DF2": -2.79, "RPBE-D3": -2.66, "HSE06-D3": -3.43, "ωB97M-V": -3.42}}, "log10_of_the_desorption_rate_per_s": {"about": "Only an estimate, which takes the binding energy for the barrier. Its prefactor of 1e16 per second is assumed, and could be off by two or three powers of ten. Each 0.1 eV of error in the energy is about another, and r²SCAN+rVV10 mostly binds too strongly, so the true rate is probably higher, and may lie outside the range. A reaction may come first.", "150 °C": {"r²SCAN+rVV10": 7, "range_over_the_functionals": [6, 10]}, "300 °C": {"r²SCAN+rVV10": 10, "range_over_the_functionals": [9, 11]}}, "in_r²SCAN+rVV10": {"geometry": {"about": "A bond here is a distance within 0.4 Å of the sum of two covalent radii, or 0.3 Å with H, and a partial one within about 0.7 Å.", "binding": "Its Cl is near enough to the surface's In for a long or partial bond.", "bonds_to_the_surface": {"adsorbate Cl (which had bonds to 1 Si) to surface In (which had bonds to 5 O)": {"ang": [3.1], "bond_index_ICOBI": [0.13]}}, "height_of_its_lowest_Cl_over_the_outermost_O_ang": 1.6, "its_most_changed_bonds_free_and_adsorbed_ang": {"Si–Cl": [[2.022, 2.038], [2.022, 2.01], [2.022, 2.029], [2.022, 2.026]]}, "largest_move_in_the_slab_but_for_H_ang": {"O": 0.03}, "shortest_distance_to_its_periodic_images_ang": 11.26}, "parts_of_the_energy_eV": {"straining_the_slab": 0.01, "straining_the_adsorbate": 0.01, "joining_the_two_in_those_shapes": -0.75}, "rVV10's_term_within_the_whole_eV": -0.4, "bader_charges_e": {"net_on_the_adsorbate's_atoms": 0.02, "at_its_closest_bonds_before_and_after": {"adsorbate Cl (which had bonds to 1 Si)": [-0.76, -0.74], "surface In (which had bonds to 5 O)": [1.9, 1.91]}}, "dipole_of_the_free_adsorbate_debye": 0.0, "shift_of_the_vacuum_level_on_adsorption_eV": -0.36, "vibrations": {"about": "Harmonic and unscaled. The slab is fixed. Modes against the surface are rough, and those under 100 cm⁻¹ aren't listed.", "free_per_cm": [614, 611, 611, 416, 218, 218, 218, 145, 145], "adsorbed_per_cm": [625, 598, 586, 411, 224, 219, 216, 153, 151], "change_of_zero_point_energy_on_adsorption_eV": 0.01}, "structure": {"about": "In Å, from the slab's nearest atom, with z along the outward normal.", "cell_ang": [[14.324, 0.0, 0.0], [-7.162, 12.405, 0.0], [0.0, 0.0, 29.0]], "adsorbate": ["Si 0.90 -2.00 3.54", "Cl 0.21 -0.15 3.08", "Cl 1.03 -2.20 5.54", "Cl -0.35 -3.44 2.82", "Cl 2.74 -2.22 2.70"], "nearest_atoms_of_the_slab": ["In 0.00 0.00 0.00", "O 3.94 -4.27 0.57", "In 2.20 -3.39 -0.22", "O -1.79 -0.90 0.57", "O -0.08 2.07 0.64", "In -1.66 -2.83 -0.23", "O 5.49 -1.04 1.11", "O 0.47 -2.22 -0.29", "O 3.60 -1.81 -0.76", "In 4.00 0.10 0.14", "O -1.80 -4.91 -0.26"]}}, "orbital_levels_from_the_vacuum_eV": {"about": "A thin slab's edges differ from a thick crystal's, and may be those of either face. An empty level within 1.2 eV of the vacuum is left out.", "r²SCAN+rVV10": {"clean_slab_over_the_whole_zone": {"highest_filled": -6.5, "lowest_empty": -5.09}, "free_adsorbate": {"highest_filled": -8.47, "lowest_empty": -1.39}, "with_the_adsorbate_on_the_mesh": {"highest_filled": -6.16, "lowest_empty": -4.71, "shares_of_those_on_the_adsorbate": [0.0, 0.01]}}, "HSE06": {"clean_slab_over_the_whole_zone": {"highest_filled": -7.18, "lowest_empty": -4.79}, "free_adsorbate": {"highest_filled": -9.15, "lowest_empty": -1.26}, "with_the_adsorbate_on_the_mesh": {"highest_filled": -6.86, "lowest_empty": -4.44, "shares_of_those_on_the_adsorbate": [0.0, 0.01]}}}, "runs_below": "They are those on the slab with its adsorbate, and any that ran out of memory. The references' had like inputs, and are left out with their warnings. The first steps were stopped after six on purpose, which the DFT code can call a failure.", "run_times": ["relaxations with a learned potential, and not DFT (125 atoms): 37 s on one shared H100.", "search for poses with the learned potential PET-MAD-S 1.6.0 and D3 (125 atoms): 1,612 s on 16 vCPUs (AMD EPYC).", "r²SCAN+rVV10 first steps from several poses in the DFT code, 4 runs (125 atoms): 273 to 608 s each on 8 vCPUs (AMD EPYC).", "r²SCAN+rVV10 relaxation, 6 runs (125 atoms): 64 to 329 s each on 8 vCPUs (AMD EPYC).", "r²SCAN+rVV10 forces at displaced structures, for vibrations, in the DFT code (125 atoms): 2,520 s on 8 vCPUs (AMD EPYC).", "r²SCAN+rVV10 single point, 3 runs (125 atoms): 140 to 205 s each on 16 vCPUs (AMD EPYC).", "rev-vdW-DF2 and RPBE single points, 2 runs (125 atoms): 116 to 120 s each on 8 vCPUs (Intel Xeon).", "HSE06 single point, 2 runs (125 atoms): 15 to 18 s each on one H200.", "ωB97M-V single point, 2 runs (125 atoms): 25 s each on one H200."]}